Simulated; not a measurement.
{"formula": "HfFeAs", "space_group": "Pnma", "property": "plasma frequency and Fermi velocity", "method": {"name": "r²SCAN", "program": "The DFT code and BoltzTraP2 26.3.1", "known_error": "In our tests on 28 metals, its plasma frequencies missed the measured ones by 13% in the median and were mostly too high, most of all in the magnets Fe and FeSn, at 1.7 and 2.6 times the measured."}, "notes": ["BoltzTraP2 interpolated the bands from 6138 irreducible k-points. The sums over the Fermi surface are at 300 K, without spin–orbit coupling. The plasma frequency is Drude's, unscreened. All electrons are taken to have one mean free path λ, which isn't calculated. Correlations that make electrons heavier are left out.", "These are the figures of the magnetic order that is given, and can change much with that order.", "The remaining notes are on the crystal's structure and ground state.", "r²SCAN puts the magnetic metals Cr, Fe and Co too low in energy beside many of their compounds, so one that has been made can seem unstable, most of all where that element is among its competing phases.", "r²SCAN can give a metal moments that are too large, or that the real one lacks, and can choose the wrong order."], "structure": {"cell": {"a": 6.539, "b": 3.659, "c": 7.776}, "sites": [["Hf", "4c", 0.0383, 0.25, 0.17], ["Fe", "4c", 0.1308, 0.25, 0.5622], ["As", "4c", 0.2618, 0.25, 0.8695]], "relaxed_in": "r²SCAN", "starting_structure": "a calculated one from the Materials Project"}, "values": {"plasma_frequency_eV": 1.94, "rms_fermi_velocity_1e5_m_per_s": 2.46, "resistivity_times_mean_free_path_1e-16_ohm_m2": 34.3, "lowest_plasma_frequency_eV": 1.92, "highest_plasma_frequency_eV": 1.96, "resistivity_times_mean_free_path_along_best_axis_1e-16_ohm_m2": 33.1, "resistivity_times_mean_free_path_along_worst_axis_1e-16_ohm_m2": 36.1}, "ground_state": {"method": "r²SCAN", "program": "dft", "energy_above_hull_meV_per_atom": 103, "magnetic_order": "antiferromagnetic"}, "notes_on_the_results": {"notes": ["The plasma frequency is 1.96 eV along c, 1.94 along a and 1.92 along b, with a root mean square of 1.94. On their own k-mesh, these sums have 0.37 states per eV and atom at the Fermi level.", "The resistivity times λ is 33.1 × 10⁻¹⁶ Ω m² along a, 33.7 along c and 36.1 along b, with a harmonic mean of 34.3.", "The remaining notes are on the crystal's structure and ground state.", "Another structure of this formula, one built by analogy with a form of HfRuAs, in space group P-62m, lies 21 meV per atom below the crystal."]}, "run_times": {"this_property": ["r²SCAN single point with band energies, 22 runs (12 atoms, 480 k-points, spin-polarised): from 40 s (bands at 105 k-points) to 81 s (bands at 614 k-points) on 16 vCPUs (AMD EPYC), summing to 25 min.", "BoltzTraP2, band interpolation and Boltzmann transport, 4 runs (12 atoms): from 5 s (12 bands, 105 irreducible k-points) to 32 s (14 bands, 2,210 irreducible k-points) on 4 vCPUs (Intel Xeon), summing to 51 s.", "BoltzTraP2, band interpolation and Boltzmann transport (12 atoms, 14 bands, 6,138 irreducible k-points): 2.1 min on 32 vCPUs (AMD EPYC).", "Together these used 7.8 vCPU-hours."]}}